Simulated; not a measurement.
{"formula": "YbAl2Ge2", "space_group": "P-3m1", "property": "surface energy and work function", "of": {"face": "(0 0 0 1)", "termination": "Al, with Ge at 0.76 Å beneath it as cut"}, "method": {"name": "r²SCAN on a slab", "program": "dft", "known_error": "In our r²SCAN tests, work functions were 0.2 eV too low on average and up to 0.7 (37 faces of 16 crystals), and five elements' mean surface energies within 21% of measurement; compounds' are untested."}, "notes": ["The surface stress is rough: in our test on one face of a metal, it went from 0.8 to 1.9 N/m with the mesh and the thickness.", "The cut breaks 13.2 Al–Ge (2.60 Å) bonds per nm², besides 19.8 Al–Al (3.04 Å) contacts, for the two new faces together.", "The slab is bare and stoichiometric. A learned potential (PET-OMat) chose its cut and starting positions, from which r²SCAN relaxed it. A reconstruction may have been missed, and no other thickness was tried.", "The values leave out spin–orbit coupling.", "The remaining notes are on the crystal's structure and ground state.", "r²SCAN binds trivalent Yb too weakly, by about 0.6 eV for each Yb atom beyond its usual error, and divalent YbCl₂ by 0.4, in our tests against measurement. It also puts Yb's filled 4f levels too high, which narrows the gap of a compound of divalent Yb or closes it."], "caution": "The crystal's structure or ground state is in some doubt; see the notes after the results.", "values": {"surface_energy_J_per_m2": 0.9, "work_function_eV": 4.08, "tensile_surface_stress_averaged_over_directions_N_per_m": 0.5, "outer_atoms_move_out_from_slab_middle_A": {"Al": -0.18}}, "structure": {"cell": {"a": 4.179, "c": 6.878}, "sites": [["Yb", "1a", 0, 0, 0], ["Al", "2d", "1/3", "2/3", 0.3661], ["Ge", "2d", "1/3", "2/3", 0.7446]], "relaxed_in": "r²SCAN", "starting_structure": "a measured one from the Crystallography Open Database", "slab": {"atoms": 10, "thickness_A": 13.8, "surface_cell": {"a": 4.18, "b": 4.18, "gamma": 120.0}}}, "ground_state": {"method": "r²SCAN", "program": "dft", "energy_above_hull_meV_per_atom": 0, "magnetic_order": "none"}, "notes_on_the_results": {"notes": ["The remaining notes are on the crystal's structure and ground state.", "Spin–orbit coupling takes the ground state's density of states at the Fermi level from 0.36 to 1.95 per eV per atom. So large a change may come from a sharp peak, and is then unreliable."]}, "run_times": {"this_property": ["The learned potential PET-OMat, first guess at the structure, which DFT may not use (5 atoms): 8 s on 4 vCPUs (Intel Xeon).", "The learned potential PET-OMat, screening and relaxations of candidate slabs, 3 runs (at most 112 atoms): from 28 s (1 face) to 3.7 min (12 faces) on 16 vCPUs (AMD EPYC), summing to 4.8 min.", "r²SCAN relaxation in a fixed cell, 4 runs (cell with vacuum): from 6 s (10 atoms, 81 k-points, 4 steps) to 44 s (40 atoms, 25 k-points, 6 steps) on 16 vCPUs (AMD EPYC), summing to 2.2 min.", "r²SCAN single point, 4 runs: from 24 s (10 atoms, 882 k-points) to 45 s (30 atoms, 78 k-points, cell with vacuum) on 16 vCPUs, summing to 2.0 min.", "r²SCAN single point, 4 runs: from 11 s (10 atoms, 169 k-points, cell with vacuum) to 37 s (5 atoms, 1,872 k-points) on 4 vCPUs (AMD EPYC), summing to 84 s.", "Together these used 2.5 vCPU-hours.", "These runs were for 4 cuts of its faces together."]}}